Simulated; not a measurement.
{"formula": "Ni12PtGa3", "space_group": "P4/mmm", "property": "orbital make-up of the electronic states", "method": {"name": "r²SCAN, with Löwdin's projections of the states", "program": "our DFT code", "known_error": "In our tests on 61 crystals, our DFT code and VASP agreed within 0.05 eV on a centre and 1 point on a share nine times in ten, but another choice of orbitals often changes a share by 10 to 60% of itself, and typically moves a centre by 0.1 eV, or by 0.3 for an early metal's d and 0.7 for a metal's p."}, "notes": ["Our DFT code projects the states on free atoms' orbitals, made orthogonal by Löwdin's method, and our own script averages over energy, so counts and shares are approximate.", "A shell's centre is the mean energy of the middle 80% of its filled states, over all its element's atoms, and its marks are the means around their 10% and 90% points. Its count includes its share of the bonds, so a formally empty shell has one too.", "Energies are from the Fermi level, and states are counted down to −12 eV, or −17 for Ga 4s and Ga 4p. A shell may have gaps between its marks, so its centre is a mean and needn't be a level. Weight in a distant band can pull a mark far out, and the centre too.", "Densities of states are of both spins, and are converged to about 5%, except beside narrow peaks and in dips. Those at the Fermi level are averaged over about 0.1 eV, so beside a steep edge they take in its tail.", "The rest of the states lies in shells that aren't named, such as most elements' outer s, or in no orbital, as between the atoms. Most metals' empty p shells aren't projected on, so their neighbours' counts and shares take in part of that weight.", "These states are calculated without spin–orbit coupling, which would split Pt 5d.", "The remaining notes are on the crystal's structure and ground state.", "r²SCAN can give a metal moments that are too large, or that the real one lacks, and can choose the wrong order."], "structure": {"cell": {"a": 3.569, "c": 14.187}, "sites": [["Ni", "1a", 0, 0, 0], ["Ni", "1b", 0, 0, 0.5], ["Ni", "2g", 0, 0, 0.2525], ["Ni", "4i", 0, 0.5, 0.1288], ["Ni", "4i", 0, 0.5, 0.3763], ["Pt", "1c", 0.5, 0.5, 0], ["Ga", "1d", 0.5, 0.5, 0.5], ["Ga", "2h", 0.5, 0.5, 0.2539]], "relaxed_in": "r²SCAN", "starting_structure": "a calculated one from the Alexandria database"}, "values": {"filled_shells": {"Ni 3d": {"electrons_per_atom": 8.8, "centre_eV": -2.07, "lower_mark_eV": -4.0, "upper_mark_eV": -0.7}, "Pt 5d": {"electrons_per_atom": 9.0, "centre_eV": -4.19, "lower_mark_eV": -5.9, "upper_mark_eV": -1.0}, "Ga 4s": {"electrons_per_atom": 1.3, "centre_eV": -7.6, "lower_mark_eV": -9.9, "upper_mark_eV": -2.7}, "Ga 4p": {"electrons_per_atom": 2.6, "centre_eV": -4.39, "lower_mark_eV": -7.5, "upper_mark_eV": -1.8}}, "states_at_the_fermi_level_per_eV_per_atom": 0.82, "mean_states_per_eV_per_atom_in_ranges_from_the_fermi_level": {"−1.5 to 0 eV": 1.78, "−0.3 to 0 eV": 0.74, "0 to 0.3 eV": 0.92, "0 to 1.5 eV": 0.51}, "shares_at_the_fermi_level_percent": {"Ni 3d": 83, "Pt 5d": 8, "Ga 4p": 3, "Ga 4s": 1, "the rest": 5}, "states_at_the_fermi_level_per_eV_per_atom_of_its_element": {"Ni 3d": 0.9, "Pt 5d": 1.01, "Ga 4s": 0.054, "Ga 4p": 0.15}}, "ground_state": {"method": "r²SCAN", "program": "our DFT code", "energy_above_hull_meV_per_atom": 21, "magnetic_order": "ferromagnetic"}, "notes_on_the_results": {"notes": ["Within 1.5 eV of the Fermi level the density of states, per eV and atom and averaged over about 0.1 eV, is highest (2.69) at −0.90 eV. It stays above half of that from −2.98 to −0.63 eV, which reaches beyond those 1.5 eV. Within 1.5 eV of the Fermi level it is lowest (0.33) at +1.05 eV."]}, "run_times": {"this_property": ["Our DFT code, r²SCAN single point with density of states (16 atoms, 300 k-points, 1,620-point k-mesh for the density of states, spin-polarised): 66 s on 16 vCPUs (AMD EPYC)."]}}